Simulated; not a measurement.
{"formula": "PbH2", "space_group": "P4/nmm", "property": "relaxed structure and formation energy", "method": {"name": "r²SCAN+rVV10", "program": "dft", "known_error": "On layered crystals in our tests, it missed measured formation enthalpies by 0.08 eV per atom and volumes by 1.9% on average. Its competing phases and elements may have used any of our builds. Put on one zero, their energies agreed within 0.13 meV per atom in nine of ten, but about one magnetic run in fifty ended in another state."}, "notes": ["The values with spin–orbit coupling rest on a further run, with no atom moved. All the others leave it out.", "The hull is built from a list of measured and predicted phases of these elements, in the same method. Most of those were relaxed by a learned potential and then loosely by DFT, which in a few left the potential's cell as it was.", "Without spin–orbit coupling, which lowers free atoms of Tl, Pb, Bi and Po, the cohesive energy is too high.", "The states at the Fermi level are averaged over about 0.1 eV.", "The formation energy leaves out zero-point energy, which matters with so much hydrogen.", "A label such as H1 counts that element's sites, in the structure's order.", "The formation energy is relative to fcc Pb and H₂ molecules.", "Our list of phases has no other structure of this formula, so none was compared."], "structure": {"origin_choice": 2, "cell": {"a": 3.363, "c": 10.62}, "sites": [["Pb", "2c", 0.25, 0.25, 0.1117], ["H", "2c", 0.25, 0.25, 0.5571], ["H", "2c", 0.25, 0.25, 0.6273]], "relaxed_in": "r²SCAN+rVV10", "before_relaxation": {"source": "a calculated one from the Alexandria database", "space_group": "P4/nmm", "origin_choice": 2, "cell": {"a": 3.394, "c": 9.504}, "sites": [["Pb", "2c", 0.25, 0.25, 0.1251], ["H", "2c", 0.25, 0.25, 0.5333], ["H", "2c", 0.25, 0.25, 0.6125]]}}, "values": {"formation_energy_eV_per_atom": 0.066, "energy_above_hull_meV_per_atom": 68, "cohesive_energy_eV_per_atom": 2.53, "band_gap_eV": 0.0, "states_at_fermi_level_per_eV_per_atom": 0.1, "unenhanced_sommerfeld_coefficient_mJ_per_K2_per_mol_of_atoms": 0.24, "density_g_per_cm3": 5.79, "volume_Å3_per_atom": 20.01, "magnetic_order": "none", "formation_energy_with_spin_orbit_eV_per_atom": 0.06, "band_gap_with_spin_orbit_eV": 0.0, "states_at_fermi_level_with_spin_orbit_per_eV_per_atom": 0.12, "dimensions_of_bonding": 2, "is_polar": false, "nearest_neighbours_Å": {"H–H": 0.75, "Pb–Pb": 3.36}, "neighbours": {"Pb": "8 Pb at 3.36 Å", "H1": "1 H at 0.75 Å", "H2": "1 H at 0.75 Å"}, "lowest_mixture_of_other_formulas": [{"formula": "H2", "space_group": "I4/mmm", "share_of_atoms": 0.667, "formation_energy_eV_per_atom": -0.004, "structure_is_from": "the Materials Project"}, {"formula": "Pb", "share_of_atoms": 0.333}], "energy_above_that_mixture_meV_per_atom": 68}, "notes_on_the_results": {"notes": ["DFT reaches this structure both by itself and after a learned potential has taken the relaxation's first steps. No distortion of lower symmetry was looked for, except any that an order of spins or orbitals brings, so the crystal may be unstable against one.", "The strongest bonds, judged by their lengths, form layers and separate H₂ groups, and the shortest contact between those is H–H at 2.67 Å. That joins two of one kind of part, and not parts of different kinds.", "No moments survive from a start with parallel spins."]}, "run_times": {"relaxation_and_ground_state": ["The learned potential PET-MAD, first guess at the structure, which DFT may not use (6 atoms): 9 s on 4 vCPUs (Intel Xeon).", "r²SCAN+rVV10 single point, 4 runs (6 atoms): from 6 s (100 k-points, spin-polarised) to 10 s (256 k-points, spin-polarised, light settings) on 4 vCPUs (Intel Xeon), summing to 29 s.", "r²SCAN+rVV10 relaxation, 3 runs (6 atoms): from 8 s (128 k-points, 2 steps) to 27 s (324 k-points, 11 steps) on 4 vCPUs (Intel Xeon), summing to 47 s.", "r²SCAN+rVV10 relaxation (6 atoms, 726 k-points, 5 steps): 11 s on 16 vCPUs (Intel Xeon).", "r²SCAN+rVV10 single point with band energies (6 atoms, 384 k-points, bands at 196 k-points): 7 s on 16 vCPUs (Intel Xeon).", "r²SCAN+rVV10 single point with density of states (6 atoms, 144 k-points, 1,152-point k-mesh for the density of states): 8 s on 4 vCPUs (Intel Xeon).", "r²SCAN+rVV10+SOC single point with density of states (6 atoms, 144 k-points, 1,152-point k-mesh for the density of states): 11 s on 16 vCPUs (Intel Xeon).", "Together these used 14 vCPU-minutes."]}}